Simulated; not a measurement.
{"material": "amorphous SiO₂/largely crystalline HfO₂ with an oxide layer of 75% Tl and 25% Sc", "family": "dipole layers between amorphous silica and largely crystalline hafnia", "design": {"dopant": "Sc", "codopant": "Tl", "share": 75}, "added_cations_1e14_per_cm2": {"Sc": 1.81, "Tl": 5.44}, "method": "Learned potentials made this structure. NEP89 quenched the two films, and PET-MAD relaxed them, and then, with every mass set to 25 u, melted the middle of the stack at 5000 K, held it at 3200 K for 4.5 ps, cooled it to 1400 K in 9 ps and then to 100 K, and relaxed it. r²SCAN at 500 eV (PAW, Γ point, dipole correction) then relaxed it for up to 12 steps, towards 0.12 eV/Å. Atoms tagged 0 stayed where the potentials put them, and those tagged 2 moved as one body. The undoped stacks' and crystalline oxides' values were calculated beforehand in the DFT code, with the same PAW files. A threshold shift is the vacuum step of a blank, which is the same stack with a layer of HfO₂, less this stack's.", "check_against_measurements": "This method missed its check: for six elements, differences between mean shifts were 0.32 V off, where 0.25 was allowed and predicting no change gives 0.44. That supports a large change's direction, and not its size. The other quantities are unchecked. Measured with Sc alone, in other stacks: −0.05 V for a whole film of its oxide, with fixed charge taken out (Adachi et al., ECS Transactions 11(4), 157, 2007). No measured shift was compared for Tl.", "limits": "There is no silicon channel, gate metal or fixed charge, and the layer was put at the interface by hand. The potentials have no explicit long-range electrostatics. PET-MAD's energies favour large dipoles more than r²SCAN's do, so it probably exaggerates differences between layers. The slab's free faces can set its gap. The melt's height is fixed by an assumed volume for each oxide, which the added thickness mostly repeats.", "note": "This is one small glass. Its step scatters from glass to glass by 0.6 to 1.2 V, depending on the layer, so only the mean of many is a prediction. A state's shares are as the DFT code divides it among the atoms, and another division would give other shares.", "zero_of_the_shifts": "The blank only adds HfO₂ to HfO₂, which should shift nothing, yet its vacuum step lies 0.26 ± 0.05 V from that of the stack with no layer, for an unknown cause. So the zero of these shifts is unsure by about that much, and those from the blank were mostly more negative than the measured ones.", "threshold_shift_of_all_cells_V": {"mean": -1.043, "standard_error": 0.072, "cells": 125, "mean_from_the_stack_with_no_layer": -0.776}, "r2SCAN": {"vacuum_step_hafnia_less_silica_eV": -1.955, "slab_gap_eV": 3.121, "highest_filled_state_shares": {"Si": 0.02, "O": 0.47, "Hf": 0.01, "Tl": 0.49, "Sc": 0.0}, "lowest_empty_state_shares": {"Si": 0.02, "O": 0.34, "Hf": 0.06, "Tl": 0.55, "Sc": 0.03}, "threshold_shift_V": 0.563, "largest_force_left_eV_per_angstrom": 0.101, "dopants": {"Sc": {"effective_coordination_number": 4.55, "oxygen_bond_angstrom": 2.05, "share_of_its_oxygens_on_Si": 0.11, "share_of_its_oxygens_on_Hf": 0.89}, "Tl": {"effective_coordination_number": 3.12, "oxygen_bond_angstrom": 2.586, "share_of_its_oxygens_on_Si": 0.53, "share_of_its_oxygens_on_Hf": 0.47}}, "Si_O_Si_bridges": 46, "oxygens_on_one_Si": 4, "O_O_bonds": 0}, "structure_from_the_learned_potentials": {"cell_angstrom": [10.5, 10.5, 29.0], "elements": "Si O O O O O O O O O Si Si O Si O O O O O Si O O Si Si Si O O Si O O O O O Si Si Si Si O O O Si O Si O O Si O Si O O O O O O O Si Si O O Si O Si Si O O Si O O O O O Si Hf Hf O Hf Hf O O O Hf O Hf O O O O O O O O O O O Hf Hf O O O O O O O O O O O Hf O O O Hf O Hf Hf O Hf O O Hf O Hf Hf O O Hf O O Hf O O Hf Hf O Hf O O O Hf O Hf O O Hf Tl Sc Sc Tl Tl Tl O Tl O O O Tl O O", "tags": "01001000000011111010000110011010001111010101011010101011001001100001111011121212221222222221112211222112122112121211121212221112211121211112122111111111111111", "positions_angstrom": [[1.001, 0.464, 6.243], [0.953, 9.682, 10.083], [0.733, 9.462, 5.616], [10.414, 1.648, 5.902], [3.041, 9.014, 11.882], [9.079, 9.995, 8.58], [3.467, 5.588, 7.455], [7.79, 6.24, 5.255], [2.524, 7.428, 5.63], [0.857, 7.606, 7.568], [3.625, 1.691, 6.707], [9.263, 5.832, 5.838], [8.68, 0.958, 12.31], [4.63, 9.416, 11.853], [5.951, 2.796, 12.545], [8.94, 3.561, 11.789], [7.268, 6.127, 11.606], [1.061, 4.887, 7.804], [3.5, 1.524, 12.247], [0.24, 6.236, 8.198], [2.949, 3.075, 7.193], [9.174, 3.035, 7.934], [0.988, 7.881, 5.965], [8.51, 5.053, 11.247], [2.386, 4.198, 11.211], [4.939, 6.402, 5.307], [7.831, 2.153, 5.877], [1.956, 1.732, 12.714], [0.254, 6.546, 9.766], [4.55, 7.909, 7.387], [4.889, 2.038, 10.107], [6.599, 3.22, 7.934], [0.977, 0.293, 7.849], [2.572, 4.368, 8.068], [8.921, 1.991, 11.14], [0.005, 0.145, 9.162], [0.534, 6.586, 11.354], [7.502, 8.745, 10.387], [10.41, 6.859, 5.245], [5.478, 7.985, 11.984], [3.802, 6.824, 6.422], [7.742, 2.249, 10.041], [9.294, 2.764, 6.311], [8.212, 4.801, 9.661], [5.089, 1.95, 6.039], [6.572, 7.478, 10.916], [2.627, 4.11, 9.627], [7.906, 3.385, 8.912], [1.752, 2.172, 14.218], [3.947, 0.714, 7.94], [5.211, 10.237, 13.084], [9.305, 6.053, 7.462], [10.14, 1.425, 10.126], [6.349, 5.993, 7.417], [1.449, 2.979, 11.742], [4.662, 2.526, 11.662], [7.565, 9.588, 8.911], [6.233, 4.165, 5.48], [0.7, 8.056, 12.017], [6.339, 5.727, 5.81], [6.504, 0.295, 8.685], [4.992, 0.657, 9.235], [1.516, 9.418, 11.574], [2.498, 0.951, 5.795], [7.126, 8.416, 7.892], [6.422, 2.822, 6.348], [9.533, 4.225, 5.585], [9.695, 5.926, 11.947], [5.693, 6.986, 9.657], [1.817, 5.643, 11.669], [4.735, 9.964, 10.304], [5.906, 7.376, 8.122], [1.898, 2.813, 19.647], [8.615, 2.791, 19.567], [5.14, 3.987, 17.998], [8.772, 6.896, 23.326], [5.079, 8.063, 19.634], [1.769, 8.15, 21.742], [3.462, 9.306, 20.109], [1.772, 0.175, 21.936], [3.521, 9.562, 22.226], [5.271, 8.15, 21.744], [6.842, 5.18, 17.956], [0.025, 5.746, 23.75], [3.521, 2.939, 23.697], [8.772, 5.423, 21.94], [0.022, 8.185, 23.698], [5.27, 2.899, 21.74], [7.018, 2.938, 23.696], [7.021, 8.188, 23.701], [3.523, 0.499, 23.75], [1.846, 9.272, 18.048], [3.58, 4.086, 20.144], [8.645, 4.143, 18.05], [3.522, 4.311, 22.225], [0.022, 9.56, 22.228], [2.14, 3.918, 18.016], [5.218, 6.535, 18.302], [0.022, 2.937, 23.695], [7.021, 0.498, 23.755], [1.772, 2.9, 21.74], [7.006, 9.15, 19.942], [0.024, 3.678, 19.95], [3.522, 5.748, 23.753], [0.115, 0.492, 16.108], [8.771, 8.15, 21.744], [5.274, 0.174, 21.936], [0.022, 10.365, 17.947], [3.898, 4.01, 11.762], [5.27, 5.425, 21.937], [1.925, 6.44, 17.954], [7.021, 9.561, 22.23], [1.202, 0.269, 12.46], [1.773, 6.895, 23.324], [5.337, 2.632, 19.574], [10.497, 6.648, 19.585], [6.962, 10.472, 18.247], [8.771, 0.174, 21.941], [9.812, 6.427, 16.524], [5.272, 1.646, 23.324], [3.419, 6.8, 20.012], [8.771, 1.646, 23.325], [5.271, 6.896, 23.326], [7.02, 5.749, 23.75], [3.585, 1.558, 19.721], [3.44, 0.151, 18.263], [3.099, 1.034, 16.54], [0.022, 0.498, 23.751], [1.773, 1.647, 23.324], [5.03, 9.364, 18.133], [0.07, 9.312, 20.091], [1.719, 7.881, 19.541], [7.02, 4.311, 22.225], [5.482, 1.309, 17.902], [0.023, 4.311, 22.225], [8.877, 1.069, 18.419], [6.96, 4.107, 20.024], [7.179, 9.425, 16.541], [8.993, 7.924, 19.708], [1.774, 5.425, 21.934], [0.183, 5.165, 17.72], [3.518, 8.189, 23.696], [8.771, 2.9, 21.742], [3.546, 5.379, 18.564], [4.703, 2.563, 15.75], [8.159, 7.58, 16.659], [1.342, 2.064, 16.132], [6.955, 1.214, 13.93], [4.923, 8.926, 15.242], [9.595, 9.844, 14.106], [0.27, 3.774, 16.312], [9.066, 4.442, 14.799], [9.213, 8.842, 17.946], [6.978, 1.537, 19.904], [1.276, 1.341, 18.51], [5.536, 5.169, 13.606], [7.74, 6.836, 18.622], [7.042, 5.939, 16.17]]}, "structure_after_r2SCAN": {"cell_angstrom": [10.5, 10.5, 29.0], "elements": "Si O O O O O O O O O Si Si O Si O O O O O Si O O Si Si Si O O Si O O O O O Si Si Si Si O O O Si O Si O O Si O Si O O O O O O O Si Si O O Si O Si Si O O Si O O O O O Si Hf Hf O Hf Hf O O O Hf O Hf O O O O O O O O O O O Hf Hf O O O O O O O O O O O Hf O O O Hf O Hf Hf O Hf O O Hf O Hf Hf O O Hf O O Hf O O Hf Hf O Hf O O O Hf O Hf O O Hf Tl Sc Sc Tl Tl Tl O Tl O O O Tl O O", "tags": "01001000000011111010000110011010001111010101011010101011001001100001111011121212221222222221112211222112122112121211121212221112211121211112122111111111111111", "positions_angstrom": [[1.001, 0.464, 6.243], [0.948, 9.662, 10.072], [0.733, 9.462, 5.616], [10.414, 1.648, 5.902], [3.028, 8.992, 11.864], [9.079, 9.995, 8.58], [3.467, 5.588, 7.455], [7.79, 6.24, 5.255], [2.524, 7.428, 5.63], [0.857, 7.606, 7.568], [3.625, 1.691, 6.707], [9.263, 5.832, 5.838], [8.662, 0.954, 12.297], [4.619, 9.382, 11.832], [5.912, 2.761, 12.569], [8.944, 3.549, 11.77], [7.262, 6.119, 11.606], [1.061, 4.887, 7.804], [3.447, 1.515, 12.349], [0.24, 6.236, 8.198], [2.949, 3.075, 7.193], [9.174, 3.035, 7.934], [0.988, 7.881, 5.965], [8.497, 5.043, 11.247], [2.353, 4.155, 11.204], [4.939, 6.402, 5.307], [7.831, 2.153, 5.877], [1.876, 1.698, 12.742], [0.244, 6.538, 9.766], [4.55, 7.909, 7.387], [4.838, 1.982, 10.154], [6.599, 3.22, 7.934], [0.977, 0.293, 7.849], [2.572, 4.368, 8.068], [8.914, 1.981, 11.125], [0.004, 0.136, 9.159], [0.525, 6.558, 11.35], [7.496, 8.738, 10.388], [10.41, 6.859, 5.245], [5.465, 7.956, 11.976], [3.802, 6.824, 6.422], [7.733, 2.243, 10.033], [9.294, 2.764, 6.311], [8.206, 4.8, 9.66], [5.089, 1.95, 6.039], [6.568, 7.463, 10.911], [2.608, 4.07, 9.624], [7.906, 3.385, 8.912], [1.579, 2.093, 14.251], [3.947, 0.714, 7.94], [5.184, 10.204, 13.066], [9.305, 6.053, 7.462], [10.139, 1.415, 10.119], [6.349, 5.993, 7.417], [1.413, 2.947, 11.755], [4.615, 2.482, 11.703], [7.565, 9.588, 8.911], [6.233, 4.165, 5.48], [0.694, 8.03, 12.008], [6.339, 5.727, 5.81], [6.504, 0.295, 8.685], [4.984, 0.634, 9.237], [1.504, 9.394, 11.562], [2.498, 0.951, 5.795], [7.126, 8.416, 7.892], [6.422, 2.822, 6.348], [9.533, 4.225, 5.585], [9.682, 5.916, 11.945], [5.692, 6.974, 9.653], [1.8, 5.608, 11.663], [4.732, 9.915, 10.282], [5.906, 7.376, 8.122], [1.342, 2.424, 19.606], [8.073, 2.417, 19.518], [4.592, 3.606, 17.945], [8.212, 6.474, 23.285], [4.523, 7.686, 19.59], [1.208, 7.728, 21.701], [2.892, 8.914, 20.06], [1.211, -0.246, 21.896], [2.961, 9.14, 22.184], [4.71, 7.728, 21.703], [6.303, 4.81, 17.908], [-0.536, 5.324, 23.709], [2.96, 2.517, 23.656], [8.211, 5.002, 21.899], [-0.539, 7.764, 23.658], [4.709, 2.478, 21.699], [6.457, 2.516, 23.655], [6.46, 7.767, 23.66], [2.962, 0.077, 23.709], [1.282, 8.904, 17.982], [3.021, 3.696, 20.1], [8.121, 3.798, 18.029], [2.961, 3.889, 22.184], [-0.539, 9.139, 22.187], [1.576, 3.521, 17.962], [4.689, 6.136, 18.306], [-0.539, 2.516, 23.654], [6.46, 0.077, 23.714], [1.211, 2.479, 21.7], [6.448, 8.757, 19.911], [-0.53, 3.286, 19.938], [2.962, 5.326, 23.712], [-0.333, 0.213, 16.007], [8.21, 7.728, 21.703], [4.713, -0.247, 21.895], [-0.519, 10.027, 17.804], [3.858, 3.966, 11.766], [4.71, 5.003, 21.896], [1.385, 6.061, 17.916], [6.46, 9.139, 22.189], [1.161, 0.227, 12.451], [1.212, 6.474, 23.283], [4.796, 2.233, 19.518], [9.932, 6.271, 19.513], [6.444, 10.098, 18.216], [8.21, -0.248, 21.9], [9.295, 6.125, 16.503], [4.711, 1.224, 23.283], [2.859, 6.418, 19.961], [8.211, 1.225, 23.284], [4.71, 6.474, 23.285], [6.459, 5.328, 23.709], [3.036, 1.176, 19.66], [2.89, -0.234, 18.217], [2.581, 0.739, 16.551], [-0.539, 0.077, 23.71], [1.212, 1.226, 23.283], [4.479, 8.973, 18.085], [-0.473, 8.907, 20.057], [1.165, 7.508, 19.482], [6.459, 3.89, 22.184], [4.971, 0.922, 17.87], [-0.538, 3.89, 22.184], [8.336, 0.72, 18.336], [6.405, 3.703, 19.974], [6.631, 9.078, 16.478], [8.446, 7.568, 19.663], [1.214, 5.004, 21.893], [-0.368, 4.825, 17.679], [2.957, 7.768, 23.655], [8.21, 2.478, 21.701], [3.001, 4.991, 18.529], [4.242, 2.189, 15.637], [7.617, 7.234, 16.626], [0.879, 1.816, 16.096], [6.9, 1.184, 13.972], [4.541, 8.79, 15.107], [9.34, 9.581, 13.804], [-0.282, 3.472, 16.226], [8.671, 4.293, 14.67], [8.621, 8.534, 17.916], [6.447, 1.141, 19.87], [0.696, 0.948, 18.506], [5.391, 5.142, 13.588], [7.211, 6.463, 18.573], [6.512, 5.592, 16.138]]}, "run_times": ["melt and quench of 2 cells with the learned potential PET-MAD, 64 runs (158 atoms): 2,250 to 5,019 s each on 4 vCPUs (AMD EPYC, Intel Xeon).", "r²SCAN relaxation, 125 runs (158 atoms): 89 to 966 s each on 16 vCPUs (AMD EPYC, Intel Xeon).", "HSE06 single point, 4 runs (158 atoms): 521 to 695 s each on 16 vCPUs (AMD EPYC, Intel Xeon)."]}